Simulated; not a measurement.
{"formula": "Ti3IrGa2", "space_group": "P4/mmm", "property": "electric field gradients and quadrupole couplings", "method": {"name": "r²SCAN", "program": "dft", "known_error": "These runs use the DFT code's usual PAW data, as the ground state did."}, "notes": ["The gradients are for atoms at rest. Vzz is the tensor's principal value of largest size. A coupling is the size of eQVzz/h, for the isotope's tabulated quadrupole moment Q (Stone, IAEA, INDC(NDS)-0833, 2021). A site's number counts its element's sites in the structure's order.", "Spin–orbit coupling is left out, which can move the gradients at and beside Ir. In our tests it moved some heavy elements' by next to nothing, and Bi's in Bi₂Se₃ by over half.", "The gradients are those of the magnetic state, whose order, uneven filling of the orbitals or slight distortion can give a site a gradient or an asymmetry that the structure's symmetry forbids. Where it makes a site's atoms differ, the largest is given. An NQR line leaves out the hyperfine field of that order, which would split it."], "caution": "Some of these results are doubtful; see the notes after them.", "values": {"sites": {"Ti1": {"Vzz_1e21_V_per_m2": -2.68, "asymmetry": 0.0, "isotope": "49Ti", "quadrupole_coupling_size_MHz": 16.0, "highest_NQR_line_MHz": 3.43}, "Ti2": {"Vzz_1e21_V_per_m2": -1.16, "asymmetry": 0.0, "isotope": "49Ti", "quadrupole_coupling_size_MHz": 6.91, "highest_NQR_line_MHz": 1.48}, "Ir": {"Vzz_1e21_V_per_m2": -23.0, "asymmetry": 0.0, "Vzz_axis": "along c (towards a neighbouring Ga)", "isotope": "191Ir", "quadrupole_coupling_size_MHz": 454, "highest_NQR_line_MHz": 227}, "Ga": {"Vzz_1e21_V_per_m2": -0.23, "asymmetry": 0.0, "isotope": "69Ga", "quadrupole_coupling_size_MHz": 0.946, "highest_NQR_line_MHz": 0.473}}}, "structure": {"cell": {"a": 3.314, "c": 8.406}, "sites": [["Ti", "1a", 0, 0, 0], ["Ti", "2g", 0, 0, 0.3365], ["Ir", "1d", 0.5, 0.5, 0.5], ["Ga", "2h", 0.5, 0.5, 0.1734]], "relaxed_in": "r²SCAN", "starting_structure": "a calculated one from the Alexandria database"}, "ground_state": {"method": "r²SCAN", "program": "dft", "energy_above_hull_meV_per_atom": 106, "magnetic_order": "ferrimagnetic", "kind_of_order_is_decided_in_this_method": false}, "notes_on_the_results": {"notes": ["By Löwdin's projections in the DFT code, Ir's d orbitals hold 8.00 electrons, and dxy + dx²−y² − (dxz + dyz)/2 − dz² is 0.00, with z along the axis of Vzz. These counts move charge from anions to cations, so they compare only between sites with like neighbours, and to about 0.03 electron. A positive imbalance makes Vzz more positive, but uneven p orbitals, which aren't counted, often outweigh it.", "The gradient at Ir is less sure than the known error says.", "At Ti1, Ti2 and Ga, a coarser mesh of k-points may change the gradient by up to a quarter, or by 0.04 × 10²¹ V/m² where it is small.", "The remaining notes are on the crystal's structure and ground state.", "DFT often gives a metal weak moments that the real one lacks, so this one's may not be real."]}, "run_times": {"this_property": ["r²SCAN single point with electric field gradients (6 atoms, 4,332 k-points, spin-polarised): 2.1 min on 4 vCPUs (Intel Xeon).", "r²SCAN single point with electric field gradients on a coarser k-mesh as a check (6 atoms, 1,960 k-points, spin-polarised): 2.2 min on 4 vCPUs (Intel Xeon).", "r²SCAN single point (6 atoms, 972 k-points, spin-polarised): 72 s on 4 vCPUs (Intel Xeon).", "Together these used 22 vCPU-minutes."]}}